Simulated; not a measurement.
{"formula": "LuCoC2", "space_group": "Amm2", "property": "Bader charges", "method": {"name": "r²SCAN, with Bader's analysis of the density", "program": "our DFT code", "known_error": "In our tests on over 100 crystals, our DFT code's and VASP's mean charges of an element differed by 0.01 e in the median, and by about 0.3 e at most, in perchlorates, where our DFT code's match a calculation with all the electrons."}, "notes": ["A Bader charge is not an oxidation state: in a salt it's usually smaller, and in an alloy it also counts how the atoms share the space.", "Our own script averages the atoms' charges, and gives any maximum of the density on a bond between two like atoms of a non-metal or metalloid to those atoms.", "Electrons between the atoms, as in an electride, count as an atom's unless the density has a maximum there."], "caution": "The crystal's structure or ground state is in some doubt; see the notes after the results.", "structure": {"cell": {"a": 3.435, "b": 4.442, "c": 5.911}, "sites": [["Lu", "2a", 0, 0, 0], ["Co", "2b", 0.5, 0, 0.3833], ["C", "4e", 0.5, 0.1549, 0.6928]], "relaxed_in": "r²SCAN", "starting_structure": "a calculated one from the Materials Project"}, "values": {"mean_charges_e": {"Lu": 1.85, "Co": 0.12, "C": -0.99}, "mean_basin_volumes_Å3": {"Lu": 12.5, "Co": 11.9, "C": 10.3}}, "ground_state": {"method": "r²SCAN", "program": "our DFT code", "energy_above_hull_meV_per_atom": 0, "magnetic_order": "none"}, "notes_on_the_results": {"notes": ["The remaining notes are on the crystal's structure and ground state.", "Learned potentials relaxed some other structures of this formula and put them higher, and DFT didn't calculate them, so one may still be lower."]}, "run_times": {"this_property": ["Our DFT code, r²SCAN single point with Bader charges (4 atoms, 4,500 k-points): 53 s on 4 vCPUs (AMD EPYC)."]}}